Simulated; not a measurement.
{"defect": "P in place of Si", "passivant": "H", "place": "1.1 Å into the Si₀.₇₅Ge₀.₂₅ from interface 1, strained Si₀.₇₅Ge₀.₂₅(001) under SiO₂", "stack": "SiO₂ on strained Si₀.₇₅Ge₀.₂₅(001)", "series": ["H beside P on the Si site of Si₀.₇₅Ge₀.₂₅ in a stack of SiO₂ on strained Si₀.₇₅Ge₀.₂₅(001), by its depth at interface 1, strained Si₀.₇₅Ge₀.₂₅(001) under SiO₂"], "model": "The clean cell has 208 atoms and is 10.9 × 10.9 Å in the plane. It repeats 18 Å of Si₀.₇₅Ge₀.₂₅ and 12 Å of amorphous SiO₂, with no vacuum. In the plane the Si₀.₇₅Ge₀.₂₅ has r²SCAN's lattice constant of Si (a = 5.444 Å). The alloy is ordered, but its atoms that bond to the film's anions are all Si, and so are those that bear H. Its band edges are those of a 16-atom cell of another order, which in r²SCAN lay within 0.06 eV (about 10% of the gap) of the mean of six random 64-atom ones. The film is one small, fully bonded network of about 2.2 g/cm³, which stands in for the glass. The channel's atoms with one, two and three bonds to O number 2, 5 and 2 at interface 1, and 2, 5 and 0 at interface 2. The cell has the bonds of a model of SiO₂ on Si(001). That is one of 48 networks that were annealed by switching bonds under a model of springs, with six H atoms on chosen sorts of site. The learned potential PET-MAD relaxed the lowest, and r²SCAN chose among eight for a low energy, a clean gap, a small field in the channel and a usual density. The cell was aged until 47 anneals and pushes with PET-MAD proposed nothing that r²SCAN put 0.01 eV lower. r²SCAN then relaxed its atoms and its period. A real interface has many local structures, and this is only one. The disorder of so small a cell leaves a built-in field of about 0.5 V/nm in the film, in HSE06, which shifts its levels with depth. The alloy's order has two planes of pure Si and two of half Ge in turn, which a trend with depth will follow. The three planes beside interface 2 have no Ge.", "method": "Plane-wave PAW DFT in our DFT code, with waves that fade out about a cutoff of 510 eV and end at 561, the one k-point (¼, ¼, ¼) and 0.01 eV of Gaussian smearing. The meta-GGA r²SCAN and the screened hybrid HSE06 each relaxed all the atoms, at a fixed lattice. The learned potential PET-MAD, which knows no charge, relaxed 52 starts of the bare defect and 82 with the passivant, and proposed their forms. Rough neutral single points, and then the relaxed states' orbitals, suggested which charges could be stable with the Fermi level between about -1.6 and 2.5 eV on HSE06's scale below. No charge past ±4 was tried, nor past ±2 in a cell that differs from the clean one only by an O atom or an added H. r²SCAN relaxed the likeliest forms, and any that were built by rule, with the charge +1, 0 or −1 when bare and +2, +1 or 0 with the passivant. In each charge that the bare defect or the passivated one held, it also relaxed any new form among the lowest two that another learned potential found from those forms and 32 or more distortions. For the bare and the passivated defect that search had two rounds, whose starts and forms are counted together, repeats included. The second had more and other distortions, and handed up to twice as many forms to r²SCAN. HSE06 relaxed the lowest of them, and further starts. Each charge's lowest state was then solved again with a free spin and a search for lower electronic states. A charge counts only if it stays at the defect, and its periodic images are removed by this study's own solution of Komsa and Pasquarello's model for layered dielectrics. The single points are only of the charges that HSE06 holds. So small a cell can't show a shallow level. A layer's band edges are calculated apart, in the same functional on a k-mesh, and lined up by the potential at its inner atoms. They are the bulk material's, and lack a thin layer's confinement, though a monolayer's are those of the lone sheet. A crystal's have r²SCAN's shift from spin–orbit coupling, which nothing else has, and a glass's lie in the tails of its bands. No energy has vibrations or temperature.", "known_errors": "Against 10 measured activation energies of H₂'s reaction with dangling bonds and of the H's loss, with zero-point terms, HSE06 was 0.35 eV off on average (16% of their size). That missed our marks, but beat predicting no change between like cases. The others' mean misses were: HISS 0.36 eV (17%), r²SCAN 0.39 eV (18%). At the Si and Ge of a channel, its barriers counted from H₂ in the gas were on average 0.33 eV too low (21%), and its energies to free an H atom 0.48 eV too high (18%). Some of the measured barriers count from H₂ dissolved in the oxide, which could move that first error by 0.1 eV (6%) either way. Those are all in Si, SiGe, SiC or SiO₂, and no other material's, passivant's or step's energy was checked. r²SCAN's anharmonic X–H stretches were on average 2.6% from 12 measured ones, some of them on free surfaces. That failed our check, as it did no better between like cases than predicting no change. Against 10 measured levels of dangling bonds at Si and SiC under SiO₂, HSE06 was 0.58 eV off on average (28% of the gap). That failed our check, as it did no better between like cases than predicting no change. On Si its +1/0 levels were on average 0.31 eV too low (28%), and its 0/−1 levels 0.13 eV too high (12%). On SiC those of a C adatom over a second-layer C, which may not be the measured centre, were 2.01 eV too high (62%). Against 46 measured levels of main-group defects in bulk crystals, placed in the middle of such stacks' channels, HSE06 gave a value for 43, and was 0.13 eV off on average (7% of the gap). That missed our marks, but beat predicting no change between like cases. Against 24 measured levels of transition metals placed likewise, HSE06 was 0.18 eV off on average (13% of the gap). That passed our check. Against 9 measured levels in insulators, which are less surely assigned, HSE06 gave a value for 7, and was 0.54 eV off on average (8% of the insulator's calculated gap), mostly too low. That missed our marks, but beat predicting no change between like cases. Against 36 measured valence offsets at insulators, HSE06 was 0.73 eV off on average (36% of their size), mostly too low. That missed our marks, but beat predicting no change between like cases. HSE06's isotropic hyperfine couplings were a median of 22% from 9 measured ones. That missed our marks, but beat predicting no change between like cases. A 4×4 k-mesh moved r²SCAN's formation energies of seven defects by up to 0.03 eV (about 1%) in a stack on Si that is 12 Å wide, and a Si vacancy's by 0.18 eV (about 5%) in one of 11 Å. The search for forms had one round unless the method says two, and it can miss a lower one, above all in a glass. After one round, a harder search put some charge over 0.1 eV lower in r²SCAN in 18 of 70 random defects, by 0.55 eV on average (19% of those formation energies) and up to 1.3. After two, a third round did so in 8 of 50 others, by 0.47 eV on average (23% of those formation energies) and up to 1.0. A state with fewer than two unpaired electrons had our DFT code's light search for lower electronic states, and its standard one lowered none of 180 such states. In 139 defects, VASP's r²SCAN levels on the same structures differed by 0.02 eV on average (0.8% of the first layer's HSE06 gap). In 73 cases drawn at random, a wider search from another seed found a passivated form over 0.1 eV lower in r²SCAN for 21, by up to 3.44 eV (74% of its binding energy). In 69 cases, VASP's r²SCAN binding energy on the same structures differed by 0.03 eV on average (0.5%).", "notes": ["In HSE06's charge +2 and 0 the passivant isn't bonded to P209, as it is in the rest. A level between the two sorts moves the passivant, which may have a barrier.", "The lone interstitial: In HSE06's charge +1 it brings the new bonds Si55–H209 and Ge61–H209. In HSE06's charge −1 it brings the new bond Si64–H209.", "At a level outside the gap of Si₀.₇₅Ge₀.₂₅, one of the two charges would in time give its carrier to those bands. It stays at the defect here, since this thin cell's gap is wider or its own atoms hold it.", "Bare: In HSE06 these atoms have left their sites in the clean stack, by up to 2.1 Å: in charge 0 and −1, P209 and Si96. The energies and levels of such a charge include that rearrangement.", "With the passivant: In HSE06 these atoms have left their sites in the clean stack, by up to 2.3 Å: in charge 0, P209. The energies and levels of such a charge include that rearrangement."], "conventions": "Edges, levels and orbitals count from each functional's own valence edge of Si₀.₇₅Ge₀.₂₅, where that layer comes nearest to the bare defect, though a lone interstitial inside that layer counts from the edge at its own place. A built-in field makes that edge vary with depth, which moves any energy that changes the charge. A binding energy is what it takes to remove the passivant, and a reaction energy is negative where passivation gives energy off. An energy at an edge or at mid-gap has the Fermi level there in Si₀.₇₅Ge₀.₂₅, and each defect in its lowest held charge. Atoms keep their numbers in the clean stack, added ones follow those, and z runs across the layers. Each near atom is at its periodic image nearest the defect, so a bond may cross the cell's edge. An IAO charge is an atom's charge in our DFT code's intrinsic atomic orbitals.", "band_edges_eV": {"HSE06": {"Si₀.₇₅Ge₀.₂₅": {"valence": 0.0, "conduction": 0.91}, "amorphous SiO₂": {"valence": -3.74, "conduction": 3.73}}, "HISS": {"Si₀.₇₅Ge₀.₂₅": {"valence": 0.0, "conduction": 1.17}, "amorphous SiO₂": {"valence": -4.27, "conduction": 4.28}}, "TASK": {"Si₀.₇₅Ge₀.₂₅": {"valence": 0.0, "conduction": 0.84}, "amorphous SiO₂": {"valence": -3.57, "conduction": 4.93}}, "r²SCAN": {"Si₀.₇₅Ge₀.₂₅": {"valence": 0.0, "conduction": 0.57}, "amorphous SiO₂": {"valence": -3.14, "conduction": 3.22}}, "G₀W₀ from HSE06, in the bulk crystal, on HSE06's scale, with no like correction to the defect's levels": {"known_error": "G₀W₀'s edges aren't shown to be better than the hybrids'. It has no vertex terms or vibrations, its gap of Si is 1.41 eV, or 26% over the 1.12 measured at room temperature, and a start from r²SCAN made seven crystals' gaps 6 to 15% narrower.", "Si₀.₇₅Ge₀.₂₅": {"valence": -0.55, "conduction": 0.63}}}, "binding_energy_eV": {"against a free H atom": {"with both in charge +1": {"HSE06": 1.17, "HISS": 1.18, "r²SCAN": 1.27}, "with both in charge 0": {"HSE06": 3.17, "HISS": 3.22, "r²SCAN": 3.22}, "at the valence edge": {"HSE06": 1.96, "HISS": 1.74, "r²SCAN": 2.27}, "at mid-gap": {"HSE06": 2.42, "HISS": 2.33, "r²SCAN": 2.56}, "at the conduction edge": {"HSE06": 2.83, "HISS": 2.91, "r²SCAN": 2.84}}, "against interstitial H, as found at one place 8.3 Å into the Si₀.₇₅Ge₀.₂₅": {"at the valence edge, where HSE06 gives that the charge +1": {"HSE06": 0.8, "r²SCAN": 1.23}, "at mid-gap, where HSE06 gives that the charge −1": {"HSE06": 1.71, "r²SCAN": 1.72}, "at the conduction edge, where HSE06 gives that the charge −1": {"HSE06": 1.67, "r²SCAN": 1.72}}}, "reaction_energy_at_mid-gap_eV": {"exchanging atoms with H₂ molecules": {"HSE06": -0.15, "HISS": -0.06, "r²SCAN": -0.22}}, "effect on the gap of Si₀.₇₅Ge₀.₂₅": {"bare, it has a deep level in the gap; with the passivant, it is neutral across the gap": ["HSE06", "TASK"], "bare, it has the charge +1 across the gap, as a fixed charge or an ionised donor; with the passivant, it is neutral across the gap": ["HISS", "r²SCAN"]}, "lowest_held_charges_as_the_Fermi_level_rises_through_that_gap": {"bare": {"HSE06": ["+1", "−1"], "HISS": ["+1"], "TASK": ["+1", "−1"], "r²SCAN": ["+1"]}, "passivated": {"HSE06": ["0"], "HISS": ["0"], "TASK": ["0"], "r²SCAN": ["0"]}}, "charge_transition_levels_eV": {"bare": {"+1/0, which are never the lowest together in HSE06": {"HSE06": 1.21, "HISS": 1.48, "TASK": 1.16, "r²SCAN": 0.95}, "+1/−1": {"HSE06": 0.89, "HISS": 1.2, "TASK": 0.76, "r²SCAN": 0.65}, "0/−1, which are never the lowest together in HSE06": {"HSE06": 0.58, "HISS": 0.92, "TASK": 0.36, "r²SCAN": 0.36}}, "passivated": {"+2/+1, which are never the lowest together in HSE06": {"HSE06": 0.21, "HISS": 0.31, "TASK": 0.19, "r²SCAN": 0.01}, "+2/0": {"HSE06": -0.29, "HISS": -0.13, "TASK": -0.61, "r²SCAN": -0.49}, "+1/0, which are never the lowest together in HSE06": {"HSE06": -0.79, "HISS": -0.56, "TASK": -1.42, "r²SCAN": -1.0}}}, "agreement_of_the_functionals": {"spread_of_the_binding_energy_at_mid-gap": "0.23 eV, or 10% of HSE06's binding energy", "all_give_the_reaction_with_the_elements_one_sign": true}, "bare_at_mid-gap_in_HSE06": [{"charge": "+1", "net_spin_moment_mu_B": 0, "atoms": [{"atom": "P209", "bonds_angstrom": {"O196": 1.577, "O144": 1.586, "Si96": 2.253, "Si89": 2.307}, "bond_angles_degrees": [104.6, 107.8, 107.9, 109.6, 111.2, 115.6], "iao_charge": 1.19}], "new_bonds_angstrom": {"Si89–P209": 2.31, "Si96–P209": 2.25, "O144–P209": 1.59, "O196–P209": 1.58}, "largest_move_of_a_host_atom_angstrom": {"within 5 Å": 0.24, "beyond": 0.11}, "included_correction_for_periodic_images_eV": 0.04}], "passivated_in_HSE06": [{"charge": "+2", "net_spin_moment_mu_B": 0, "atoms": [{"atom": "P209", "bonds_angstrom": {"O196": 1.568, "O144": 1.575, "Si96": 2.241, "Si89": 2.291}, "bond_angles_degrees": [105.3, 106.4, 108.1, 109.3, 112.7, 114.4], "iao_charge": 1.22}, {"atom": "H210", "bonds_angstrom": {"Si89": 1.474}, "iao_charge": -0.07}, {"atom": "Si86", "bonds_angstrom": {"O107": 1.853, "Si94": 2.313, "Si73": 2.332, "Si78": 2.386}, "bond_angles_degrees": [93.0, 107.1, 109.3, 110.6, 116.1, 120.1], "iao_charge": 0.39, "iao_charge_in_the_clean_stack": -0.05}, {"atom": "Si89", "bonds_angstrom": {"H210": 1.474, "O107": 1.716, "P209": 2.291, "Si83": 2.3}, "bond_angles_degrees": [96.5, 99.4, 104.5, 110.6, 113.9, 128.8], "iao_charge": 0.56, "iao_charge_in_the_clean_stack": 0.47}], "new_bonds_angstrom": {"Si86–O107": 1.85, "Si89–P209": 2.29, "Si89–H210": 1.47, "Si96–P209": 2.24, "O144–P209": 1.58, "O196–P209": 1.57}, "broken_bonds_angstrom": {"Si86–Si89": 3.15}, "largest_move_of_a_host_atom_angstrom": {"within 5 Å": 1.32, "beyond": 0.33}, "included_correction_for_periodic_images_eV": 0.15}, {"charge": "+1", "net_spin_moment_mu_B": 1, "atoms": [{"atom": "P209", "bonds_angstrom": {"H210": 1.409, "O196": 1.59, "Si89": 2.219, "Si96": 2.222}, "bond_angles_degrees": [104.7, 108.2, 109.0, 110.3, 111.5, 113.2], "iao_charge": 0.75}, {"atom": "H210", "bonds_angstrom": {"P209": 1.409}, "iao_charge": -0.03}, {"atom": "Si83", "bonds_angstrom": {"Si75": 2.329, "Si92": 2.34, "Si74": 2.342}, "bond_angles_degrees": [108.1, 110.8, 115.1], "iao_charge": -0.07, "iao_charge_in_the_clean_stack": -0.03}, {"atom": "Si89", "bonds_angstrom": {"O107": 1.609, "O144": 1.653, "P209": 2.219, "Si86": 2.343}, "bond_angles_degrees": [91.6, 98.3, 108.9, 112.6, 113.6, 129.8], "iao_charge": 1.06, "iao_charge_in_the_clean_stack": 0.47}], "new_bonds_angstrom": {"Si89–O144": 1.65, "Si89–P209": 2.22, "Si96–P209": 2.22, "O196–P209": 1.59, "P209–H210": 1.41}, "broken_bonds_angstrom": {"Si83–Si89": 3.54}, "largest_move_of_a_host_atom_angstrom": {"within 5 Å": 1.28, "beyond": 0.74}, "hirshfeld_spins": {"Si83": 0.47}, "hyperfine_couplings_MHz": [{"atom": "Si83", "isotope": "Si-29", "isotropic": -221.0, "principal_values": [-346.2, -158.6, -158.1]}, {"atom": "Si89", "isotope": "Si-29", "isotropic": -39.3, "principal_values": [-41.8, -38.3, -37.7]}, {"atom": "P209", "isotope": "P-31", "isotropic": 20.9, "principal_values": [19.7, 20.3, 22.8]}, {"atom": "Ge67", "isotope": "Ge-73", "isotropic": -10.8, "principal_values": [-16.2, -8.3, -7.9]}], "localised_orbitals": [{"eV": 0.5, "spin": "down", "filling": 0.0, "share_on_the_near_atoms": 0.58, "largest_shares": {"Si83": 0.35}}], "included_correction_for_periodic_images_eV": 0.03}, {"charge": "0", "net_spin_moment_mu_B": 0, "atoms": [{"atom": "P209", "bonds_angstrom": {"Si96": 2.185, "Si88": 2.271, "Ge103": 2.34}, "bond_angles_degrees": [100.2, 100.5, 122.0], "iao_charge": -0.23}, {"atom": "H210", "bonds_angstrom": {"O196": 0.96}, "iao_charge": 0.41}, {"atom": "Si88", "bonds_angstrom": {"P209": 2.271, "Si80": 2.351, "Ge91": 2.384, "Si75": 2.401}, "bond_angles_degrees": [86.7, 103.9, 110.7, 111.4, 116.5, 126.2], "iao_charge": 0.11, "iao_charge_in_the_clean_stack": 0.03}, {"atom": "Si96", "bonds_angstrom": {"O144": 1.681, "P209": 2.185, "Si87": 2.334, "Si89": 2.347}, "bond_angles_degrees": [97.9, 105.6, 106.1, 115.0, 115.6, 115.8], "iao_charge": 0.6, "iao_charge_in_the_clean_stack": -0.08}, {"atom": "Ge103", "bonds_angstrom": {"P209": 2.34, "Si105": 2.427, "Si125": 2.449, "Ge95": 2.516}, "bond_angles_degrees": [96.7, 103.6, 105.6, 105.9, 121.3, 125.3], "iao_charge": -0.12, "iao_charge_in_the_clean_stack": -0.24}], "new_bonds_angstrom": {"Si88–P209": 2.27, "Si89–Si96": 2.35, "Si96–O144": 1.68, "Si96–P209": 2.19, "Ge103–P209": 2.34, "O196–H210": 0.96}, "broken_bonds_angstrom": {"Si88–Si96": 3.43, "Si96–Ge103": 3.47}, "largest_move_of_a_host_atom_angstrom": {"within 5 Å": 1.45, "beyond": 0.59}, "included_correction_for_periodic_images_eV": 0.0, "near_atoms_angstrom": {"P209": [-0.65, -0.95, -0.91], "H210": [0.65, 0.95, 0.91], "O196": [0.23, 0.32, 1.5], "Si96": [-1.14, 1.1, -1.5], "Si131": [0.98, -1.05, 1.95], "O144": [-1.59, 2.13, -0.26], "O190": [2.29, -1.41, 1.07], "O107": [1.37, 2.6, -0.52], "O191": [-0.04, -2.32, 1.93], "Si89": [0.91, 2.13, -2.03], "Ge103": [-2.65, -1.56, 0.14], "Si88": [-0.02, -1.82, -2.91], "Si125": [-1.64, -2.69, 2.05], "O204": [1.48, -0.67, 3.46], "Ge91": [1.45, -3.23, -1.67], "Si105": [-4.23, -0.02, 1.16], "Si87": [-2.81, 1.29, -3.12], "Si97": [1.79, 4.08, 0.03], "O192": [1.92, 2.05, 3.5], "Si134": [1.3, 0.74, 4.25], "O197": [1.74, 3.87, 1.61], "Si75": [1.22, -0.38, -4.37], "Si138": [1.28, 3.49, 3.1], "Ge95": [-3.97, -2.83, -1.59], "Si80": [-1.38, -3.07, -4.37]}}], "hydrogen's_vibrations_in_r²SCAN": {"charge": "0", "stretches_with_only_that_bond's_atoms_moving_per_cm": [{"bond": "O196–H210", "length_angstrom": 0.963, "with_H": {"harmonic": 3770, "anharmonic_fundamental": 3580}, "with_D": {"harmonic": 2744, "anharmonic_fundamental": 2643}}], "harmonic_modes_of_its_H_with_all_other_atoms_held_per_cm": [441, 780, 3652], "their_zero_point_energy_eV": {"H": 0.302, "D": 0.214}}, "higher_forms_with_the_passivant": {"charge +2": {"r²SCAN": [{"eV_higher": 0.24, "net_spin_moment_mu_B": 0, "new_bonds_angstrom": {"Si89–O144": 1.65, "Si89–P209": 2.22, "Si96–P209": 2.22, "O196–P209": 1.59, "P209–H210": 1.41}, "broken_bonds_angstrom": {"Si83–Si89": 3.65}}, {"eV_higher": 0.44, "net_spin_moment_mu_B": 0, "new_bonds_angstrom": {"Si89–P209": 2.32, "Si92–H210": 1.58, "Si96–P209": 2.25, "Si99–H210": 1.61, "O144–P209": 1.59, "O196–P209": 1.59}, "broken_bonds_angstrom": {"Si92–Si99": 3.11}}, {"eV_higher": 0.55, "net_spin_moment_mu_B": 0, "new_bonds_angstrom": {"Si86–O107": 1.85, "Si88–P209": 2.34, "Si89–P209": 2.27, "Si89–H210": 1.47, "Si96–O144": 1.67, "Si96–P209": 2.19, "O196–P209": 1.6}, "broken_bonds_angstrom": {"Si86–Si89": 3.18, "Si88–Si96": 3.77}}, {"eV_higher": 0.63, "net_spin_moment_mu_B": 0, "new_bonds_angstrom": {"Si88–H210": 1.7, "Si89–P209": 2.33, "Si96–P209": 2.25, "Si96–H210": 1.58, "O144–P209": 1.59, "O196–P209": 1.57}, "broken_bonds_angstrom": {"Si88–Si96": 3.22}}, {"eV_higher": 0.66, "net_spin_moment_mu_B": 0, "new_bonds_angstrom": {"Si89–P209": 2.3, "Si96–P209": 2.25, "O107–H210": 1.0, "O144–P209": 1.59, "O196–P209": 1.58}}, {"eV_higher": 0.7, "net_spin_moment_mu_B": 0, "new_bonds_angstrom": {"Si83–H210": 1.71, "Si89–P209": 2.27, "Si89–H210": 1.54, "Si96–P209": 2.26, "O144–P209": 1.58, "O196–P209": 1.57}, "broken_bonds_angstrom": {"Si83–Si89": 2.96}}, {"eV_higher": 0.83, "net_spin_moment_mu_B": 0, "new_bonds_angstrom": {"Si96–P209": 2.28, "O144–P209": 1.56, "O196–P209": 1.56, "P209–H210": 1.4}}, {"eV_higher": 0.86, "net_spin_moment_mu_B": 0, "new_bonds_angstrom": {"Si89–P209": 2.3, "Si96–P209": 2.24, "O144–P209": 1.6, "O196–P209": 1.6, "O197–H210": 0.97}}, {"eV_higher": 0.97, "net_spin_moment_mu_B": 0, "new_bonds_angstrom": {"Si89–P209": 2.31, "Si96–P209": 2.25, "O144–P209": 1.83, "O144–H210": 0.99, "O196–P209": 1.58}}, {"eV_higher": 1.25, "net_spin_moment_mu_B": 0, "new_bonds_angstrom": {"Si89–P209": 2.3, "Si96–P209": 2.24, "O144–P209": 1.58, "O196–P209": 1.84, "O196–H210": 0.99}}]}, "charge +1": {"HSE06": [{"eV_higher": 0.23, "net_spin_moment_mu_B": 1, "new_bonds_angstrom": {"Si89–P209": 2.28, "Si89–H210": 1.48, "Si96–P209": 2.25, "O144–P209": 1.58, "O196–P209": 1.58}, "broken_bonds_angstrom": {"Si86–Si89": 3.34}}, {"eV_higher": 0.31, "net_spin_moment_mu_B": 1, "new_bonds_angstrom": {"Si86–O107": 1.82, "Si89–P209": 2.25, "Si89–H210": 1.47, "Si96–P209": 2.24, "O144–P209": 1.61, "O196–P209": 1.59}, "broken_bonds_angstrom": {"Si86–Si89": 3.21}}], "r²SCAN": [{"eV_higher": 0.15, "net_spin_moment_mu_B": 1, "new_bonds_angstrom": {"Si89–P209": 2.28, "Si89–H210": 1.48, "Si96–P209": 2.25, "O144–P209": 1.58, "O196–P209": 1.59}, "broken_bonds_angstrom": {"Si86–Si89": 3.36}}, {"eV_higher": 0.22, "net_spin_moment_mu_B": 1, "new_bonds_angstrom": {"Si86–O107": 1.83, "Si89–P209": 2.24, "Si89–H210": 1.47, "Si96–P209": 2.24, "O144–P209": 1.62, "O196–P209": 1.6}, "broken_bonds_angstrom": {"Si86–Si89": 3.21}}, {"eV_higher": 0.46, "net_spin_moment_mu_B": 1, "new_bonds_angstrom": {"Si96–P209": 2.3, "O144–P209": 1.58, "O196–P209": 1.6, "P209–H210": 1.4}}]}, "charge 0": {"r²SCAN": [{"eV_higher": 0.45, "net_spin_moment_mu_B": 0, "new_bonds_angstrom": {"Si89–P209": 2.21, "Si96–P209": 2.24, "O144–P209": 1.65, "O196–H210": 1.0}}, {"eV_higher": 0.66, "net_spin_moment_mu_B": 0, "new_bonds_angstrom": {"Si89–P209": 2.28, "Si96–P209": 2.24, "O144–P209": 1.84, "O196–P209": 1.65, "P209–H210": 1.49}}, {"eV_higher": 0.72, "net_spin_moment_mu_B": 0, "new_bonds_angstrom": {"Si89–Si96": 2.4, "Si96–P209": 2.19, "Ge103–P209": 2.3, "O144–H210": 0.96, "O196–P209": 1.68}, "broken_bonds_angstrom": {"Si96–Ge103": 3.64}}, {"eV_higher": 0.77, "net_spin_moment_mu_B": 0, "new_bonds_angstrom": {"Si89–P209": 2.31, "Si96–P209": 2.28, "O144–P209": 1.74, "O196–P209": 1.77, "P209–H210": 1.4}}, {"eV_higher": 0.87, "net_spin_moment_mu_B": 0, "new_bonds_angstrom": {"Si89–H210": 1.5, "Si96–P209": 2.33, "O144–P209": 1.64, "O196–P209": 1.64}}, {"eV_higher": 0.93, "net_spin_moment_mu_B": 0, "new_bonds_angstrom": {"Si89–O144": 1.69, "Si89–P209": 2.2, "Si96–P209": 2.23, "O196–P209": 1.61, "P209–H210": 1.41}, "broken_bonds_angstrom": {"Si83–Si89": 3.1}}, {"eV_higher": 1.04, "net_spin_moment_mu_B": 0, "new_bonds_angstrom": {"Si89–H210": 1.57, "Si96–P209": 2.32, "O144–P209": 1.62, "O196–P209": 1.62}}, {"eV_higher": 1.16, "net_spin_moment_mu_B": 0, "new_bonds_angstrom": {"Si89–P209": 2.28, "Si89–H210": 1.54, "Si96–P209": 2.26, "O144–P209": 1.6, "O196–P209": 1.6}}, {"eV_higher": 1.24, "net_spin_moment_mu_B": 0, "new_bonds_angstrom": {"Si89–P209": 2.33, "Si96–P209": 2.27, "Si96–H210": 1.66, "O144–P209": 1.63, "O196–P209": 1.62}}, {"eV_higher": 1.86, "net_spin_moment_mu_B": 0, "new_bonds_angstrom": {"Si86–O107": 1.8, "Si89–P209": 2.25, "Si89–H210": 1.48, "Si96–P209": 2.25, "O144–P209": 1.66, "O196–P209": 1.63}, "broken_bonds_angstrom": {"Si86–Si89": 3.27}}, {"eV_higher": 1.93, "net_spin_moment_mu_B": 0, "new_bonds_angstrom": {"Si88–P209": 2.3, "Si89–Si96": 2.34, "Si96–O144": 1.68, "Si96–P209": 2.2, "Ge103–P209": 2.32, "O191–H210": 0.97}, "broken_bonds_angstrom": {"Si88–Si96": 3.43, "Si96–Ge103": 3.39}}, {"eV_higher": 2.04, "net_spin_moment_mu_B": 0, "new_bonds_angstrom": {"Si88–P209": 2.31, "Si89–Si96": 2.34, "Si96–O144": 1.67, "Si96–P209": 2.19, "Ge103–P209": 2.35, "O190–H210": 0.98}, "broken_bonds_angstrom": {"Si88–Si96": 3.42, "Si96–Ge103": 3.42}}]}}, "run_times": ["r²SCAN relaxation in our DFT code, 25 runs (208 to 209 atoms): 37 to 507 s each on 16 vCPUs (AMD EPYC, AMD EPYC 9755, AMD EPYC 9R45, Intel Xeon, Intel Xeon 6975P-C, Intel Xeon Platinum 8488C).", "search of the defect's forms with the learned potential PET-MAD, 6 runs (208 to 209 atoms): 221 to 337 s each on 16 vCPUs (AMD EPYC, Intel Xeon).", "r²SCAN single point with a search for lower states in our DFT code, 4 runs (208 to 209 atoms): 89 to 239 s each on 16 vCPUs (AMD EPYC, AMD EPYC 9R45, Intel Xeon 6975P-C).", "r²SCAN rough single points on the proposed forms in our DFT code, 17 runs (208 to 209 atoms): 52 to 177 s each on 16 vCPUs (AMD EPYC, AMD EPYC 9755, Intel Xeon, Intel Xeon 6975P-C).", "r²SCAN relaxation in our DFT code, 62 runs (208 to 209 atoms): 11 to 20 s each on one H100.", "relaxations with a learned potential, and not DFT, 19 runs (208 to 209 atoms): 6 to 15 s each on one shared H100.", "r²SCAN single point with a search for lower states in our DFT code, 10 runs (208 to 209 atoms): 11 to 16 s each on one H100.", "HSE06 relaxation in our DFT code, 8 runs (208 to 209 atoms): 219 to 1,357 s each on 16 vCPUs (AMD EPYC, AMD EPYC 9755, AMD EPYC 9R45, Intel Xeon, Intel Xeon 6975P-C).", "HSE06 single point with a search for lower states in our DFT code, 7 runs (208 to 209 atoms): 30 to 34 s each on one H100.", "HSE06 relaxation in our DFT code, 12 runs (208 to 209 atoms): 14 to 27 s each on one H100.", "HISS single point with a search for lower states in our DFT code, 6 runs (208 to 209 atoms): 45 to 46 s each on one H100.", "HISS single point with a search for lower states in our DFT code (208 atoms): 58 s on one H200.", "TASK single point with a search for lower states in our DFT code, 6 runs (208 to 209 atoms): 11 to 13 s each on one H100.", "TASK single point with a search for lower states in our DFT code (208 atoms): 91 s on 16 vCPUs (AMD EPYC).", "r²SCAN displacements of hydrogen in our DFT code (209 atoms): 487 s on 16 vCPUs (Intel Xeon 6975P-C).", "HSE06 single point with a search for lower states in our DFT code, 3 runs (209 atoms): 539 to 1,024 s each on 32 vCPUs (AMD EPYC 9755, Intel Xeon)."]}